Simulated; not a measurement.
{"material": "amorphous Sb₃₅Ge₇Se₅₈", "nominal_atomic_percent": {"Ge": 7.0, "Sb": 35.0, "Se": 58.0}, "how_its_cells_were_made": "A learned potential (a NEP) cooled 6 melts of about 100 atoms (starting temperature 1200 K) at 0.7 K/ps, under 0.3 GPa, and another, PET-MAD, annealed them. VASP, in r²SCAN+rVV10 without spin, then relaxed each glass's atoms and volume at 0 K. The melts were cooled under a load, which was chosen to bring six trial glasses near their measured densities. So fast a quench leaves more disorder than a real glass has, and the composition may really crystallise or unmix.", "cell": "Number 2 of 6. One cell's values scatter about the glass's.", "atoms_in_the_cell": {"Ge": 7, "Sb": 36, "Se": 59}, "structure": {"method": "A learned potential's quench, last relaxed in r²SCAN+rVV10 by our DFT code.", "cubic_cell_side_angstrom": 14.644, "positions_angstrom": {"Ge": [[14.13, 2.23, 3.36], [5.43, 11.05, 8.92], [11.6, 5.01, 12.83], [10.69, 1.63, 12.5], [4.08, 3.28, 9.72], [7.86, 3.15, 4.2], [3.25, 9.99, 11.47]], "Sb": [[4.4, 11.92, 5.35], [10.67, 3.54, 2.03], [12.32, 9.01, 14.36], [13.85, 6.96, 10.99], [9.24, 1.77, 9.32], [2.28, 9.76, 0.89], [6.19, 1.52, 6.7], [13.24, 9.03, 7.93], [13.36, 13.62, 6.4], [10.13, 11.89, 5.94], [1.21, 12.37, 12.68], [4.9, 13.43, 0.78], [4.77, 8.78, 3.36], [0.48, 4.59, 9.9], [6.35, 4.8, 0.52], [8.41, 13.06, 13.08], [5.77, 14.44, 10.58], [2.63, 14.42, 8.53], [2.58, 5.31, 1.34], [14.37, 1.41, 11.38], [8.87, 5.31, 8.59], [2.11, 14.28, 3.37], [12.77, 12.06, 9.93], [3.76, 2.34, 13.63], [11.29, 4.87, 6.19], [0.75, 5.97, 5.69], [12.88, 6.51, 4.26], [10.75, 7.0, 1.23], [3.6, 6.32, 12.37], [5.84, 7.48, 9.48], [7.32, 8.32, 5.87], [8.41, 8.67, 1.52], [0.1, 9.94, 4.38], [11.08, 0.94, 3.46], [10.85, 11.58, 12.44], [9.78, 12.41, 2.29]], "Se": [[2.54, 14.53, 0.72], [9.61, 5.86, 13.79], [10.43, 9.04, 12.55], [4.37, 6.92, 0.27], [14.4, 11.42, 7.75], [7.07, 7.15, 3.25], [6.89, 5.96, 7.01], [14.4, 10.59, 11.37], [4.43, 11.07, 14.49], [10.06, 9.88, 3.11], [2.61, 10.83, 3.28], [4.67, 14.15, 3.93], [5.9, 12.81, 7.41], [13.32, 0.47, 2.03], [11.19, 10.15, 9.11], [2.65, 1.84, 11.24], [5.65, 3.39, 5.0], [12.33, 8.92, 5.49], [11.73, 5.2, 10.5], [5.74, 3.92, 12.8], [14.63, 8.35, 2.38], [11.75, 11.65, 0.18], [4.47, 3.57, 1.83], [13.84, 5.43, 7.71], [8.38, 13.11, 4.49], [6.37, 10.76, 3.81], [7.76, 11.96, 0.73], [12.72, 1.9, 5.29], [1.66, 8.07, 12.31], [3.37, 9.94, 8.89], [5.32, 8.53, 11.93], [1.35, 8.43, 6.2], [1.97, 13.47, 6.25], [12.21, 12.39, 4.36], [7.91, 2.49, 1.92], [4.7, 8.3, 5.92], [0.42, 11.38, 0.29], [13.98, 14.11, 13.03], [11.76, 0.88, 10.55], [8.86, 2.87, 11.68], [7.28, 9.53, 8.66], [12.23, 2.9, 13.79], [10.1, 0.08, 14.19], [10.42, 7.04, 7.37], [0.1, 0.3, 9.02], [2.81, 5.48, 9.32], [9.51, 4.99, 4.05], [13.42, 4.3, 2.45], [5.72, 11.89, 11.14], [7.86, 6.45, 10.69], [1.8, 2.26, 3.76], [8.87, 1.75, 5.76], [3.34, 2.13, 7.59], [5.79, 0.27, 13.21], [1.79, 4.38, 13.7], [8.3, 14.04, 9.98], [11.0, 13.83, 7.54], [6.75, 2.78, 8.93], [13.47, 6.32, 13.52]]}}, "density": {"method": "The volume that VASP's r²SCAN+rVV10 gave after the learned potential's quench.", "known_error": "It was about 4% under the measured density in 32 chalcogenide glasses and films.", "g_per_cm3": 5.05}, "thermal_conductivity": {"method": "Calculated by the harmonic theory of Allen and Feldman, in r²SCAN+rVV10 without spin, by our plane-wave PAW DFT code. That relaxed the cell's atoms again at its volume, to 0.003 eV/Å, and found its force constants by perturbation theory, at 300 eV and Γ. They were interpolated to 4×4×4 wavevectors, with the long-ranged forces of the Born charges. A mode's diffusivity sums its couplings to the others by the heat flux, and we gave that sum's delta function a Gaussian's standard deviation of 0.34 meV, which is four spacings of the lower half of the modes. The modes have Bose–Einstein statistics, and the structure is frozen at every temperature. Anharmonicity, the long free paths of sound waves, any electrons' heat and a film's interfaces are left out.", "known_error": "It usually reads low, and it failed its check on changes. For about 35 chalcogenide glasses and films at room temperature, it gave a median of about 0.75 of the measured value, and 0.6 to 1.15 for eight in ten. Most bulk selenides read about 0.7, as did Ge₂Sb₂Te₅, the best-measured film, while one laboratory's films and two Te-rich glasses mostly read high. It followed the changes among bulk Ge–Ga–Se glasses, but among like tellurides it did worse than assuming none. Other temperatures are unchecked, and many such glasses soften or crystallise below 600 K.", "at_300_k_w_per_m_k": 0.179, "along_x_y_and_z_at_300_k_w_per_m_k": [0.187, 0.17, 0.18], "by_temperature_w_per_m_k": {"100 K": 0.16, "150 K": 0.171, "200 K": 0.176, "250 K": 0.178, "300 K": 0.179, "400 K": 0.18, "500 K": 0.181, "600 K": 0.181}}, "dielectric_response": {"method": "Perturbation theory in r²SCAN+rVV10 by our DFT code, on one shifted k-point, with the ions' part from the harmonic modes at Γ. One soft mode can dominate that part in a cell.", "known_error": "These weren't checked against measurements, and defect levels in a quenched cell's gap can inflate them. In 99 chalcogenide cells the electronic constant was a median 6% above that of a method in VASP, and the static one 9%. In this cell, the program warned that the k-points may be too few for this response.", "electronic_dielectric_constant": 11.9, "static_dielectric_constant": 38.0, "mean_born_charges_e": {"Ge": 2.61, "Sb": 3.09, "Se": -2.2}}, "run_times": ["r²SCAN+rVV10 relaxation, perturbation theory with a field and Allen–Feldman sums in our DFT code (102 atoms): 1,146 s on 16 vCPUs (AMD EPYC)."]}